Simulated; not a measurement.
{"formula": "Sr2Ru3O10", "space_group": "P-1", "property": "orbital make-up of the electronic states", "method": {"name": "r²SCAN, with Löwdin's projections of the states", "program": "our DFT code", "known_error": "In our tests on 61 crystals, our DFT code and VASP agreed within 0.05 eV on a centre and 1 point on a share nine times in ten, but another choice of orbitals often changes a share by 10 to 60% of itself, and typically moves a centre by 0.1 eV, or by 0.3 for an early metal's d and 0.7 for a metal's p."}, "notes": ["Our DFT code projects the states on free atoms' orbitals, made orthogonal by Löwdin's method, and our own script averages over energy, so counts and shares are approximate.", "A shell's centre is the mean energy of the middle 80% of its filled states, over all its element's atoms, and its marks are the means around their 10% and 90% points. Its count includes its share of the bonds, so a formally empty shell has one too.", "What a shell has below the lowest energy that is counted, as in the 2s bands of N, O and F, is left out, so its count can be short.", "Energies are from the valence-band top, and states are counted down to −12 eV. A shell may have gaps between its marks, so its centre is a mean and needn't be a level. Weight in a distant band can pull a mark far out, and the centre too.", "The shares of the highest filled and the lowest empty state are means over any states that are degenerate with them. Those within 0.3 eV can differ, since a flatter band nearby can outweigh that state.", "The rest of the states lies in shells that aren't named, such as most elements' outer s, or in no orbital, as between the atoms. Most metals' empty p shells aren't projected on, so their neighbours' counts and shares take in part of that weight.", "The empty d shell of Sr is projected on for the shares, and not for the counts.", "The d shell of Sr is wide enough to take in part of the neighbours' states, so its weight in the filled states can be too high.", "The remaining notes are on the crystal's structure and ground state.", "r²SCAN can choose the wrong magnetic order, or give one to a crystal that really has none."], "caution": "The crystal's structure or ground state is in some doubt; see the notes after the results.", "structure": {"cell": {"a": 5.873, "b": 6.193, "c": 6.404, "alpha": 75.56, "beta": 89.77, "gamma": 62.87}, "sites": [["Sr", "2i", 0.3208, 0.3408, 0.8522], ["Ru", "1a", 0, 0, 0], ["Ru", "2i", 0.2526, 0.9964, 0.5002], ["O", "2i", 0.1112, 0.7607, 0.5566], ["O", "2i", 0.1434, 0.6638, 0.0792], ["O", "2i", 0.259, 0.9994, 0.1972], ["O", "2i", 0.2714, 0.974, 0.8086], ["O", "2i", 0.3807, 0.2419, 0.4621]], "relaxed_in": "r²SCAN", "starting_structure": "a calculated one from the Materials Project"}, "values": {"filled_shells": {"Ru 4d": {"electrons_per_atom": 5.5, "centre_eV": -4.52, "lower_mark_eV": -6.8, "upper_mark_eV": -0.6}, "O 2p": {"electrons_per_atom": 4.8, "centre_eV": -3.35, "lower_mark_eV": -6.3, "upper_mark_eV": -1.1}}, "shares_within_0.3_eV_of_the_valence_band_top_percent": {"O 2p": 50, "Ru 4d": 46, "Sr 4d": 2, "the rest": 2}, "shares_within_0.3_eV_of_the_conduction_band_bottom_percent": {"Ru 4d": 49, "O 2p": 45, "Sr 4d": 3, "the rest": 3}, "shares_of_the_highest_filled_state_percent": {"Ru 4d": 52, "O 2p": 44, "Sr 4d": 2, "the rest": 2}, "shares_of_the_lowest_empty_state_percent": {"Ru 4d": 49, "O 2p": 43, "Sr 4d": 3, "the rest": 5}}, "ground_state": {"method": "r²SCAN", "program": "our DFT code", "energy_above_hull_meV_per_atom": 80, "magnetic_order": "antiferromagnetic"}, "notes_on_the_results": {"notes": ["The remaining notes are on the crystal's structure and ground state.", "The crystal's relaxation began in space group C2/m with 15 atoms in the primitive cell, and didn't keep that symmetry.", "Without a U, the gap in r²SCAN of a compound with moments on an open d shell can be several times too narrow.", "The ground state leaves out spin–orbit coupling, which is strong on Ru, and can change or remove the moments, and with them the order and any gap."]}, "run_times": {"this_property": ["Our DFT code, r²SCAN single point with density of states, 2 runs (30 atoms, 80 k-points, 504-point k-mesh for the density of states, spin-polarised): 2.4 to 3.9 min each on 16 vCPUs.", "Of these, the runs added for the analysis of the shells used 38 vCPU-minutes.", "Of these, the runs added for the analysis of the band edges used 62 vCPU-minutes."]}}